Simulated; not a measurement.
{"formula": "Ba2GaSe4", "space_group": "P2_1/c", "property": "relaxed structure and ground state", "method": {"name": "rev-vdW-DF2", "program": "VASP 6.6.1", "in_general": "The crystal is relaxed with density functional theory in VASP, a plane-wave PAW code, using rev-vdW-DF2, a nonlocal van der Waals functional, with spin. DFT starts from a learned potential's guess (PET-MAD or PET-OMat) where that lies near the starting structure, and from the starting structure too where the guess goes far. A few collinear magnetic orders are tried wherever a moment survives, and the relaxation keeps the starting symmetry unless such an order lowers it. All this is at 0 K, for perfectly ordered crystals, without zero-point energy, spin–orbit coupling or a Hubbard U. VASP gives the energies, forces and stresses, and our own optimiser moves the atoms and the cell, with the stress corrected for the finite cutoff."}, "values": {"volume_Å3_per_atom": 30.39, "density_g_per_cm3": 5.15, "formation_energy_eV_per_atom": -1.477, "band_gap_eV": 0.93, "least_direct_gap_eV": 0.93, "magnetic_order": "none"}, "structure": {"cell": {"a": 13.241, "b": 6.444, "c": 20.6, "beta": 104.51}, "sites": [["Ba", "4e", 0.0259, 0.2326, 0.1872], ["Ba", "4e", 0.119, 0.238, 0.4615], ["Ba", "4e", 0.3525, 0.7431, 0.4503], ["Ba", "4e", 0.3914, 0.2354, 0.2828], ["Ga", "4e", 0.1969, 0.6803, 0.6007], ["Ga", "4e", 0.3877, 0.1737, 0.5979], ["Se", "4e", 0.0803, 0.7279, 0.1669], ["Se", "4e", 0.108, 0.7364, 0.4816], ["Se", "4e", 0.1864, 0.0472, 0.3245], ["Se", "4e", 0.1876, 0.0754, 0.8239], ["Se", "4e", 0.2277, 0.1967, 0.1259], ["Se", "4e", 0.3758, 0.7029, 0.1154], ["Se", "4e", 0.3845, 0.2454, 0.4833], ["Se", "4e", 0.4542, 0.7363, 0.3199]], "relaxed_in": "rev-vdW-DF2", "starting_structure": "a calculated one from the Materials Project", "before_relaxation": {"space_group": "P2_1/c", "cell": {"a": 13.436, "b": 6.541, "c": 21.035, "beta": 104.29}, "sites": [["Ba", "4e", 0.0275, 0.2315, 0.1876], ["Ba", "4e", 0.1184, 0.2372, 0.462], ["Ba", "4e", 0.3542, 0.7432, 0.4515], ["Ba", "4e", 0.3932, 0.235, 0.2838], ["Ga", "4e", 0.1965, 0.6831, 0.5998], ["Ga", "4e", 0.3849, 0.1769, 0.5982], ["Se", "4e", 0.0793, 0.7272, 0.1644], ["Se", "4e", 0.1108, 0.735, 0.4827], ["Se", "4e", 0.1867, 0.0503, 0.3258], ["Se", "4e", 0.1879, 0.0802, 0.8251], ["Se", "4e", 0.2286, 0.1868, 0.1258], ["Se", "4e", 0.3726, 0.693, 0.1157], ["Se", "4e", 0.3837, 0.2453, 0.4857], ["Se", "4e", 0.4579, 0.7362, 0.3218]]}}, "notes_on_the_results": {"notes": ["Relaxed Ba₂GaSe₄: space group P2_1/c, 56 atoms in the primitive cell, 30.39 Å³ per atom, 5.15 g/cm³", "Neighbours: Ba1 has 9 Se at 3.24 to 3.62 Å. Ba2 has 8 Se at 3.23 to 3.49 Å. Ba3 has 8 Se at 3.28 to 3.59 Å [BaSe₈ triangular dodecahedron]. Ba4 has 8 Se (7 at 3.26 to 3.42 and 1 at 4.15 Å) and 1 Ga at 3.84 Å [1 more Se at 4.54 Å]. Ga1 and Ga2 have 4 Se at 2.38 to 2.50 Å [GaSe₄ tetrahedron, angles 100 to 127°]. Se1 and Se8 have 1 Ga at 2.38 to 2.41 Å and 4 Ba at 3.23 to 3.62 Å. Se2 has 1 Ga at 2.47 Å and 5 Ba at 3.25 to 3.49 Å. Se3 and Se4 have 1 Se at 2.43 Å and 5 Ba at 3.26 to 3.59 Å. Se5 has 2 Ga at 2.48 and 2.50 Å (113° apart) and 3 Ba (1 at 3.24, 1 at 3.36 and 1 at 3.42 Å). Se6 has 2 Ga at 2.43 and 2.46 Å (112° apart) and 2 Ba at 3.27 and 3.35 Å. Se7 has 1 Ga at 2.40 Å and 5 Ba (4 at 3.28 to 3.43 and 1 at 4.15 Å).", "Formation energy: −1.477 eV per atom, from bcc Ba (space group Im-3m), α-Ga (space group Cmce) and trigonal Se (space group P3_121).", "Magnetism: no moments survive from a start with parallel spins.", "Band gap (rev-vdW-DF2): 0.93 eV, direct, at the zone-boundary point k = (0, 0.5, 0). The valence bands are as high at a point near k = (0.5, 0.45, 0), to within 0.01 eV. Here k is in the reciprocal axes of the conventional cell."]}, "run_times": {"this_calculation": ["The learned potential PET-MAD, first guess at the structure, which DFT may not use (56 atoms): 14 s on 4 vCPUs (AMD EPYC).", "VASP, rev-vdW-DF2 single point, 2 runs (56 atoms): 7.9 min (4 k-points, spin-polarised, light settings) and 25 min (18 k-points) on 32 vCPUs.", "The learned potential PET-OMat, finite-difference Hessian to precondition DFT's relaxation, 2 runs (56 atoms): 15 to 20 s each on 4 vCPUs.", "VASP, rev-vdW-DF2 relaxation, 2 runs (56 atoms): 20 min (4 k-points, 4 steps) and 23 min (8 k-points, 3 steps) on 32 vCPUs (AMD EPYC).", "VASP, rev-vdW-DF2 single point with band energies (56 atoms, 18 k-points, bands at 107 k-points): 98 min on 32 vCPUs (Intel Xeon).", "Together these used 92 vCPU-hours."]}}